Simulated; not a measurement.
{"formula": "Mg2Ni3Ge", "space_group": "P6_3/mmc", "property": "Bader charges", "method": {"name": "r²SCAN, with Bader's analysis of the density", "program": "our DFT code", "known_error": "In our tests on over 100 crystals, our DFT code's and VASP's mean charges of an element differed by 0.01 e in the median, and by about 0.3 e at most, in perchlorates, where our DFT code's match a calculation with all the electrons."}, "notes": ["A Bader charge is not an oxidation state: in a salt it's usually smaller, and in an alloy it also counts how the atoms share the space.", "Our own script averages the atoms' charges, and gives any maximum of the density on a bond between two like atoms of a non-metal or metalloid to those atoms.", "Electrons between the atoms, as in an electride, count as an atom's unless the density has a maximum there."], "values": {"mean_charges_e": {"Mg": 1.59, "Ni": -0.87, "Ge": -0.57}, "mean_basin_volumes_Å3": {"Mg": 5.7, "Ni": 16.9, "Ge": 18.2}}, "structure": {"cell": {"a": 4.955, "c": 7.556}, "sites": [["Mg", "4f", "1/3", "2/3", 0.0645], ["Ni", "6h", 0.8285, 0.657, 0.25], ["Ge", "2a", 0, 0, 0]], "relaxed_in": "r²SCAN", "starting_structure": "a calculated one from the Alexandria database"}, "ground_state": {"method": "r²SCAN", "program": "our DFT code", "energy_above_hull_meV_per_atom": 0, "magnetic_order": "none"}, "run_times": {"this_property": ["Our DFT code, r²SCAN single point with Bader charges (12 atoms, 700 k-points): 33 s on 4 vCPUs (AMD EPYC)."]}}